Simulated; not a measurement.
{"formula": "AgBiSe3", "space_group": "Cmcm", "property": "electric field gradients and quadrupole couplings", "method": {"name": "r²SCAN+rVV10", "program": "dft", "known_error": "In our tests on 74 crystals, 83 quadrupole couplings of various elements lay typically 10% from the measured ones, and within 25% four times in five, though small ones can be far off."}, "notes": ["The gradients are for atoms at rest. Vzz is the tensor's principal value of largest size. A coupling is the size of eQVzz/h, for the isotope's tabulated quadrupole moment Q (Stone, IAEA, INDC(NDS)-0833, 2021, and for Bi arXiv:2503.19488). A site's number counts its element's sites in the structure's order. The gradients are calculated with harder PAW data than usual, which can change the gradients at elements other than Bi by about a tenth.", "Spin–orbit coupling is left out, which can move the gradients at and beside Bi. In our tests it moved some heavy elements' by next to nothing, and Bi's in Bi₂Se₃ by over half.", "The remaining notes are on the crystal's structure and ground state.", "r²SCAN+rVV10 puts Cu's and Ag's filled d levels too high, so such a compound's gap is typically 0.6 to 1.1 eV too narrow, and can close."], "caution": "Some of these results are doubtful; see the notes after them.", "values": {"sites": {"Ag": {"Vzz_1e21_V_per_m2": -6.79, "asymmetry": 0.08}, "Bi": {"Vzz_1e21_V_per_m2": -21.1, "asymmetry": 0.01, "Vzz_axis": "along c", "isotope": "209Bi", "quadrupole_coupling_size_MHz": 215, "highest_NQR_line_MHz": 35.8}, "Se1": {"Vzz_1e21_V_per_m2": -2.39, "asymmetry": 0.17}, "Se2": {"Vzz_1e21_V_per_m2": 44.6, "asymmetry": 0.01}}}, "structure": {"cell": {"a": 4.119, "b": 14.316, "c": 8.6}, "sites": [["Ag", "4a", 0, 0, 0], ["Bi", "4c", 0, 0.2591, 0.25], ["Se", "4c", 0, 0.8956, 0.25], ["Se", "8f", 0, 0.3763, 0.61]], "relaxed_in": "r²SCAN+rVV10", "starting_structure": "a calculated one from the Alexandria database"}, "ground_state": {"method": "r²SCAN+rVV10", "program": "dft", "energy_above_hull_meV_per_atom": 104, "magnetic_order": "none"}, "notes_on_the_results": {"notes": ["By Löwdin's projections, Bi's p orbital along the axis of Vzz holds 0.90 electrons, and the two across it 0.75 each on average. These counts move charge from anions to cations, so they compare only between sites with like neighbours, and to about 0.03 electron. In our tests an imbalance of under 0.2 electron followed the gradient poorly.", "At Ag, Se1 and Se2, a coarser mesh of k-points may change the gradient by up to a quarter, or by 0.04 × 10²¹ V/m² where it is small.", "The remaining notes are on the crystal's structure and ground state.", "The crystal's relaxation began in space group P2_1/m with 10 atoms in the primitive cell, and ended within 0.03 Å of the higher symmetry of space group Cmcm.", "Spin–orbit coupling takes the ground state's density of states at the Fermi level from 0.07 to 0.11 per eV per atom."]}, "run_times": {"this_property": ["r²SCAN+rVV10 single point with electric field gradients, 2 runs (10 atoms, 800 eV cutoff): 75 s (728 k-points) and 2.5 min (1,638 k-points) on 16 vCPUs (AMD EPYC).", "r²SCAN+rVV10 single point (10 atoms, 360 k-points): 23 s on 16 vCPUs (AMD EPYC).", "Together these used 66 vCPU-minutes."]}}